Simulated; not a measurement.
{"material": "amorphous SiO₂/largely crystalline HfO₂ with an oxide layer of 75% Y and 25% Ga", "family": "dipole layers between amorphous silica and largely crystalline hafnia", "design": {"dopant": "Ga", "codopant": "Y", "share": 75}, "added_cations_1e14_per_cm2": {"Ga": 1.81, "Y": 5.44}, "method": "Learned potentials made this structure. NEP89 quenched the two films, and PET-MAD relaxed them, and then, with every mass set to 25 u, melted the middle of the stack at 5000 K, held it at 3200 K for 4.5 ps, cooled it to 1400 K in 9 ps and then to 100 K, and relaxed it. r²SCAN at 500 eV (PAW, Γ point, dipole correction) then relaxed it for up to 12 steps, towards 0.12 eV/Å. Atoms tagged 0 stayed where the potentials put them, and those tagged 2 moved as one body. The undoped stacks' and crystalline oxides' values were calculated beforehand in the DFT code, with the same PAW files. A threshold shift is the vacuum step of a blank, which is the same stack with a layer of HfO₂, less this stack's.", "check_against_measurements": "This method missed its check: for six elements, differences between mean shifts were 0.32 V off, where 0.25 was allowed and predicting no change gives 0.44. That supports a large change's direction, and not its size. The other quantities are unchecked. No measured shift was compared for Ga. Measured with Y alone, in other stacks: −0.14 V for 0.1 nm of its oxide, and −0.22 V for 0.7 nm (Zheng et al., IEEE Transactions on Electron Devices, 2022).", "limits": "There is no silicon channel, gate metal or fixed charge, and the layer was put at the interface by hand. The potentials have no explicit long-range electrostatics. PET-MAD's energies favour large dipoles more than r²SCAN's do, so it probably exaggerates differences between layers. The slab's free faces can set its gap. The melt's height is fixed by an assumed volume for each oxide, which the added thickness mostly repeats.", "note": "This is one small glass. Its step scatters from glass to glass by 0.6 to 1.2 V, depending on the layer, so only the mean of many is a prediction. A state's shares are as the DFT code divides it among the atoms, and another division would give other shares.", "zero_of_the_shifts": "The blank only adds HfO₂ to HfO₂, which should shift nothing, yet its vacuum step lies 0.26 ± 0.05 V from that of the stack with no layer, for an unknown cause. So the zero of these shifts is unsure by about that much, and those from the blank were mostly more negative than the measured ones. This layer's mean shift is negative from the blank and positive from the stack with no layer, so the calculation doesn't show which way it moves a threshold.", "threshold_shift_of_all_cells_V": {"mean": -0.229, "standard_error": 0.067, "cells": 128, "mean_from_the_stack_with_no_layer": 0.036}, "r2SCAN": {"vacuum_step_hafnia_less_silica_eV": -2.624, "slab_gap_eV": 3.074, "highest_filled_state_shares": {"O": 0.94, "Si": 0.05, "Hf": 0.0, "Ga": 0.0, "Y": 0.01}, "lowest_empty_state_shares": {"O": 0.39, "Si": 0.0, "Hf": 0.61, "Ga": 0.0, "Y": 0.0}, "threshold_shift_V": 0.701, "largest_force_left_eV_per_angstrom": 0.115, "dopants": {"Ga": {"effective_coordination_number": 4.36, "oxygen_bond_angstrom": 1.876, "share_of_its_oxygens_on_Si": 0.56, "share_of_its_oxygens_on_Hf": 0.56}, "Y": {"effective_coordination_number": 4.87, "oxygen_bond_angstrom": 2.236, "share_of_its_oxygens_on_Si": 0.62, "share_of_its_oxygens_on_Hf": 0.42}}, "Si_O_Si_bridges": 40, "oxygens_on_one_Si": 16, "O_O_bonds": 0}, "structure_from_the_learned_potentials": {"cell_angstrom": [10.5, 10.5, 29.0], "elements": "O O O O O Si O Si O O O O Si O Si O Si O Si O O O O Si O Si Si Si O Si O O O Si O Si Si O Si Si O O Si O O Si O Si O O O O O O O Si Si O O O O Si O O O O O O Si O O Si O O O O Hf O Hf Hf Hf Hf O O O O O O O Hf O O O O O O Hf O Hf Hf O O O O O O Hf O O O O Hf O Hf O O O Hf O Hf O O O O Hf O O O O O Hf Hf Hf O O Hf Hf O O Hf O Hf Hf Hf Ga Y O O O O O Y Y Ga O O O O O Y Y O Y O", "tags": "11101000101010011001111111101001000111111101001000110011101000000100001011211122222121222121112122121111212211212121222222112212221211111211211211111111111111111111", "positions_angstrom": [[3.256, 6.692, 12.006], [2.668, 9.939, 9.682], [6.658, 9.295, 9.257], [7.817, 4.798, 7.989], [1.989, 4.673, 11.158], [1.522, 1.25, 6.239], [5.402, 3.393, 7.733], [4.64, 0.647, 6.37], [4.723, 9.131, 13.424], [2.52, 8.545, 5.419], [4.028, 4.911, 9.744], [1.077, 5.396, 6.719], [5.757, 0.2, 9.364], [9.558, 6.74, 7.951], [8.636, 4.002, 6.833], [9.34, 1.314, 9.454], [9.46, 4.884, 14.287], [3.071, 0.876, 6.125], [10.462, 2.067, 8.592], [0.358, 5.641, 14.207], [6.277, 4.145, 14.391], [7.516, 6.814, 9.596], [0.533, 0.672, 14.149], [9.102, 4.315, 11.475], [6.796, 1.443, 9.577], [6.003, 8.062, 13.173], [4.748, 0.154, 14.2], [1.106, 8.886, 6.136], [6.042, 7.962, 11.529], [4.436, 5.568, 5.738], [0.708, 10.421, 5.676], [0.913, 2.776, 9.732], [4.964, 9.688, 5.736], [10.241, 6.297, 6.531], [1.336, 2.779, 5.633], [5.206, 5.347, 14.694], [2.981, 5.894, 10.601], [10.376, 3.466, 11.978], [1.896, 0.661, 13.182], [8.1, 1.677, 10.443], [9.435, 3.247, 14.552], [9.455, 5.185, 10.163], [2.011, 4.146, 6.265], [7.948, 3.243, 11.032], [1.316, 8.785, 7.763], [4.153, 4.334, 8.217], [8.616, 5.038, 12.85], [5.995, 3.208, 6.208], [0.04, 7.7, 5.753], [4.352, 5.691, 7.358], [8.278, 0.943, 11.857], [3.642, 5.061, 14.6], [7.597, 3.036, 6.102], [9.241, 5.176, 5.864], [4.923, 0.014, 10.69], [1.292, 3.188, 11.237], [7.249, 8.232, 10.362], [9.753, 3.099, 7.574], [8.542, 8.689, 11.184], [5.626, 4.54, 5.343], [3.855, 8.33, 7.658], [4.02, 8.399, 6.028], [4.667, 7.1, 5.292], [5.421, 1.825, 5.604], [1.115, 1.322, 7.784], [3.138, 0.54, 14.268], [2.792, 3.655, 7.619], [5.012, 0.698, 7.954], [2.661, 8.774, 8.68], [3.067, 4.83, 5.224], [1.952, 1.996, 12.189], [8.626, 5.834, 8.919], [3.978, 0.65, 18.117], [5.634, 3.248, 19.784], [2.265, 2.052, 23.775], [6.981, 7.931, 16.717], [4.04, 9.85, 19.637], [1.772, 9.721, 12.47], [7.514, 8.45, 23.348], [2.263, 5.864, 22.253], [0.514, 8.451, 23.351], [0.514, 3.2, 23.35], [7.514, 6.977, 21.96], [9.312, 10.475, 19.926], [0.513, 9.702, 21.766], [9.381, 8.735, 15.726], [0.515, 1.729, 21.961], [5.765, 7.305, 23.774], [0.515, 4.452, 21.768], [5.976, 6.808, 18.037], [9.262, 9.744, 23.722], [3.953, 6.135, 18.16], [0.607, 5.622, 17.904], [5.792, 0.429, 20.097], [9.263, 2.052, 23.774], [9.263, 5.253, 20.139], [4.015, 8.45, 23.352], [7.513, 1.727, 21.96], [5.744, 1.928, 18.253], [5.763, 5.864, 22.252], [7.487, 5.318, 17.936], [2.213, 5.771, 20.086], [5.822, 5.743, 20.022], [8.002, 7.719, 19.073], [2.264, 7.303, 23.777], [0.284, 8.26, 18.15], [5.763, 0.614, 22.25], [9.264, 7.303, 23.776], [5.509, 10.33, 15.596], [2.546, 8.486, 19.285], [4.012, 4.45, 21.769], [0.783, 9.544, 19.641], [7.513, 9.701, 21.764], [2.089, 6.969, 17.953], [4.012, 9.7, 21.767], [7.432, 0.08, 17.892], [2.261, 9.745, 23.725], [2.263, 0.615, 22.251], [0.514, 6.978, 21.961], [9.264, 0.615, 22.249], [5.764, 2.054, 23.775], [5.763, 4.496, 23.727], [0.11, 2.78, 18.683], [2.323, 3.291, 19.698], [7.514, 3.199, 23.351], [4.014, 1.728, 21.962], [5.479, 8.526, 19.11], [4.013, 6.976, 21.964], [7.512, 4.451, 21.767], [2.261, 4.495, 23.727], [7.435, 4.352, 19.716], [9.264, 5.864, 22.252], [7.335, 9.442, 19.592], [0.884, 0.304, 18.111], [2.052, 7.724, 16.075], [2.302, 1.985, 18.129], [3.984, 4.497, 19.513], [9.263, 4.493, 23.724], [2.274, 0.419, 20.173], [7.449, 9.751, 15.838], [5.764, 9.745, 23.724], [0.601, 4.507, 19.606], [9.292, 1.338, 18.337], [4.014, 3.199, 23.352], [7.093, 4.397, 16.2], [2.283, 6.498, 14.054], [8.081, 0.536, 14.432], [7.877, 2.511, 19.09], [4.056, 3.16, 17.896], [8.588, 5.416, 15.571], [5.536, 6.664, 13.796], [3.585, 9.003, 11.364], [0.707, 9.649, 16.184], [0.071, 2.08, 15.357], [7.316, 8.65, 13.873], [6.72, 2.696, 16.724], [5.646, 5.651, 16.255], [1.594, 2.297, 16.328], [9.574, 0.948, 16.443], [7.276, 2.274, 13.492], [9.078, 9.756, 12.938], [2.665, 7.29, 9.693], [9.098, 6.994, 17.226], [5.465, 1.279, 13.354]]}, "structure_after_r2SCAN": {"cell_angstrom": [10.5, 10.5, 29.0], "elements": "O O O O O Si O Si O O O O Si O Si O Si O Si O O O O Si O Si Si Si O Si O O O Si O Si Si O Si Si O O Si O O Si O Si O O O O O O O Si Si O O O O Si O O O O O O Si O O Si O O O O Hf O Hf Hf Hf Hf O O O O O O O Hf O O O O O O Hf O Hf Hf O O O O O O Hf O O O O Hf O Hf O O O Hf O Hf O O O O Hf O O O O O Hf Hf Hf O O Hf Hf O O Hf O Hf Hf Hf Ga Y O O O O O Y Y Ga O O O O O Y Y O Y O", "tags": "11101000101010011001111111101001000111111101001000110011101000000100001011211122222121222121112122121111212211212121222222112212221211111211211211111111111111111111", "positions_angstrom": [[3.364, 6.74, 11.945], [2.707, 9.966, 9.654], [6.72, 9.365, 9.243], [7.817, 4.798, 7.989], [1.973, 4.767, 11.1], [1.522, 1.25, 6.239], [5.402, 3.393, 7.733], [4.64, 0.647, 6.37], [4.826, 9.365, 13.339], [2.52, 8.545, 5.419], [4.044, 4.926, 9.738], [1.077, 5.396, 6.719], [5.798, 0.258, 9.338], [9.558, 6.74, 7.951], [8.636, 4.002, 6.833], [9.354, 1.34, 9.488], [9.615, 5.127, 14.158], [3.071, 0.876, 6.125], [10.462, 2.067, 8.592], [0.537, 5.83, 14.071], [6.437, 4.428, 14.243], [7.555, 6.842, 9.624], [0.638, 0.902, 14.02], [9.187, 4.375, 11.424], [6.805, 1.541, 9.509], [6.067, 8.26, 13.131], [4.822, 0.352, 14.15], [1.106, 8.886, 6.136], [6.123, 8.063, 11.508], [4.436, 5.568, 5.738], [0.708, 10.421, 5.676], [0.925, 2.82, 9.694], [4.964, 9.688, 5.736], [10.241, 6.297, 6.531], [1.336, 2.779, 5.633], [5.308, 5.535, 14.643], [3.014, 5.942, 10.561], [10.427, 3.482, 11.946], [2.014, 0.809, 13.102], [8.085, 1.756, 10.413], [9.541, 3.514, 14.504], [9.541, 5.186, 10.09], [2.011, 4.146, 6.265], [7.993, 3.325, 11.033], [1.316, 8.785, 7.763], [4.153, 4.334, 8.217], [8.774, 5.239, 12.729], [5.995, 3.208, 6.208], [0.04, 7.7, 5.753], [4.352, 5.691, 7.358], [8.185, 1.009, 11.818], [3.763, 5.16, 14.6], [7.597, 3.036, 6.102], [9.241, 5.176, 5.864], [4.98, 0.1, 10.68], [1.341, 3.262, 11.171], [7.327, 8.299, 10.335], [9.753, 3.099, 7.574], [8.635, 8.768, 11.127], [5.626, 4.54, 5.343], [3.855, 8.33, 7.658], [4.02, 8.399, 6.028], [4.667, 7.1, 5.292], [5.421, 1.825, 5.604], [1.115, 1.322, 7.784], [3.2, 0.68, 14.256], [2.792, 3.655, 7.619], [5.012, 0.698, 7.954], [2.661, 8.774, 8.68], [3.067, 4.83, 5.224], [2.097, 2.119, 12.098], [8.626, 5.834, 8.919], [4.178, 0.962, 17.925], [5.84, 3.569, 19.577], [2.48, 2.362, 23.579], [7.169, 8.163, 16.578], [4.251, 10.168, 19.438], [1.898, 9.844, 12.45], [7.729, 8.76, 23.152], [2.478, 6.173, 22.057], [0.729, 8.761, 23.155], [0.729, 3.509, 23.154], [7.73, 7.286, 21.764], [9.526, 10.799, 19.746], [0.728, 10.011, 21.57], [9.549, 9.009, 15.561], [0.73, 2.038, 21.765], [5.98, 7.614, 23.578], [0.73, 4.761, 21.572], [6.164, 7.085, 17.895], [9.477, 10.054, 23.526], [4.137, 6.46, 18.008], [0.795, 5.913, 17.718], [5.996, 0.753, 19.909], [9.478, 2.362, 23.578], [9.474, 5.566, 19.955], [4.23, 8.759, 23.156], [7.728, 2.037, 21.764], [5.94, 2.233, 18.063], [5.978, 6.173, 22.056], [7.716, 5.606, 17.766], [2.395, 6.083, 19.894], [6.041, 6.047, 19.845], [8.22, 8.028, 18.914], [2.479, 7.613, 23.581], [0.484, 8.555, 17.99], [5.978, 0.924, 22.054], [9.479, 7.612, 23.58], [5.609, 10.521, 15.529], [2.76, 8.809, 19.096], [4.227, 4.759, 21.573], [1.001, 9.866, 19.439], [7.728, 10.01, 21.568], [2.267, 7.274, 17.803], [4.227, 10.009, 21.571], [7.63, 0.368, 17.72], [2.476, 10.054, 23.529], [2.478, 0.924, 22.055], [0.729, 7.287, 21.765], [9.479, 0.925, 22.053], [5.979, 2.364, 23.579], [5.978, 4.805, 23.531], [0.328, 3.071, 18.492], [2.528, 3.608, 19.495], [7.729, 3.509, 23.155], [4.229, 2.037, 21.766], [5.688, 8.839, 18.932], [4.228, 7.286, 21.768], [7.727, 4.76, 21.571], [2.476, 4.804, 23.531], [7.654, 4.649, 19.529], [9.479, 6.174, 22.056], [7.54, 9.74, 19.413], [1.131, 0.593, 17.894], [2.233, 7.988, 15.924], [2.496, 2.306, 17.908], [4.184, 4.795, 19.308], [9.478, 4.803, 23.528], [2.486, 0.737, 19.988], [7.569, 9.986, 15.729], [5.979, 10.055, 23.528], [0.795, 4.808, 19.41], [9.495, 1.642, 18.154], [4.229, 3.509, 23.156], [7.312, 4.679, 16.036], [2.479, 6.652, 13.998], [8.191, 0.75, 14.351], [8.078, 2.824, 18.875], [4.258, 3.474, 17.7], [8.747, 5.743, 15.397], [5.478, 6.931, 13.815], [3.661, 9.069, 11.311], [0.898, 9.918, 15.978], [0.253, 2.356, 15.188], [7.392, 8.834, 13.812], [6.918, 2.964, 16.518], [5.812, 5.85, 16.177], [1.783, 2.642, 16.126], [9.784, 1.236, 16.288], [7.326, 2.464, 13.438], [9.138, 9.892, 12.848], [2.657, 7.316, 9.67], [9.299, 7.28, 17.061], [5.484, 1.539, 13.346]]}, "run_times": ["melt and quench of 2 cells with the learned potential PET-MAD, 64 runs (164 atoms): 2,831 to 5,038 s each on 4 vCPUs (AMD EPYC, Intel Xeon).", "r²SCAN relaxation, 128 runs (164 atoms): 103 to 878 s each on 16 vCPUs (AMD EPYC, Intel Xeon).", "HSE06 single point, 4 runs (164 atoms): 434 to 702 s each on 16 vCPUs (AMD EPYC, Intel Xeon)."]}